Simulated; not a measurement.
{"formula": "CeMnGe", "space_group": "P4/nmm", "property": "magnetic moments under pressure", "method": {"name": "r²SCAN, from cells of slightly less and more volume with the shape and atoms relaxed, at 0 K", "program": "dft", "known_error": "In our tests of r²SCAN on three strongly magnetic metals, the net moment's fall with pressure was within 12% of the measured one in two of them, but three times too small in YFe₂, and in 29 crystals whose d ln m/d ln V was 1 or more, another meta-GGA found no magnetic order in half, and typically differed by a factor of two in the rest."}, "notes": ["r²SCAN can give V, Cr or Mn moments that are too large, or that the real metal lacks, and may then make it far too soft. In one test, on ten metals in which a third or more of the atoms were of those elements and had at least 1 μB, three bulk moduli were 24 to 43% below the measured ones, and the rest within 18%.", "The remaining notes are on the crystal's structure and ground state.", "r²SCAN leaves the 4f electron of trivalent Ce at the Fermi level, which can make an insulator a metal. A partly filled 4f shell has several states in r²SCAN, and a calculation can end in one that is up to 0.1 eV per atom above the lowest.", "r²SCAN can give a metal moments that are too large, or that the real one lacks, and can choose the wrong order.", "r²SCAN's large moments on Mn made several metals' volumes over 5% too large in our tests."], "caution": "The crystal's structure or ground state is in some doubt; see the notes after the results.", "structure": {"origin_choice": 2, "cell": {"a": 4.205, "c": 7.432}, "sites": [["Ce", "2c", 0.25, 0.25, 0.3401], ["Mn", "2a", 0.75, 0.25, 0], ["Ge", "2c", 0.25, 0.25, 0.7895]], "relaxed_in": "r²SCAN", "starting_structure": "a calculated one from the Materials Project"}, "values": {"log_moment_slope_with_log_volume": 0.51, "hydrostatic_bulk_modulus_GPa": 62.9}, "ground_state": {"method": "r²SCAN", "program": "dft", "energy_above_hull_meV_per_atom": 0, "magnetic_order": "antiferromagnetic"}, "notes_on_the_results": {"notes": ["With 2% less and more volume (steps of 0.02 in ln V), and the shape and atoms relaxed, in the same magnetic order, the pressure changes by +1.31 and −1.21 GPa, which is a bulk modulus of 62.9 GPa. Each 1% of volume changes a by 0.29% and c by 0.42%.", "The integral of the spin density's size, which is 1.97 μB per atom, changes by −1.06% when squeezed and by +0.99% when stretched, so d ln m/d ln V is 0.51.", "The remaining notes are on the crystal's structure and ground state.", "In its magnetic order, a distortion strains the crystal by up to 0.7% and shifts atoms by up to 0.03 Å, which is averaged out in the structure that is given."]}, "run_times": {"this_property": ["r²SCAN relaxation in a fixed cell, 6 runs (12 atoms, 360 k-points, spin-polarised): from 78 s (1 step) to 2.2 min (3 steps) on 16 vCPUs (AMD EPYC), summing to 11 min."]}}